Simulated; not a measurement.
{"formula": "CuCrZrS4", "space_group": "Cm", "property": "effective masses", "method": {"name": "r²SCAN without spin–orbit coupling or phonons, as the bare bands' conductivity masses, averaged over each edge's carriers at 300 K", "program": "The DFT code and BoltzTraP2 26.3.1", "known_error": "We have no test on magnets, whose masses depend strongly on the functional."}, "notes": ["A carrier's mass is the harmonic mean over directions.", "The distance to the next band is the least at one k-point, among the states within 0.1 eV of the edge.", "The moments are held in their order, which a real crystal may have lost at 300 K. Another order, even of nearly the same energy, can halve or double a heavy mass.", "The remaining notes are on the crystal's structure and ground state.", "r²SCAN can choose the wrong magnetic order, or give one to a crystal that really has none."], "caution": "Some of these results are doubtful; see the notes after them.", "values": {"electron_mass_mₑ": 0.71, "electron_masses_by_direction_mₑ": {"along b": 0.29, "at 19° from a": 1.3, "at 19° from the normal to the ab plane": 12}, "electron_density_of_states_mass_mₑ": 1.4, "effective_density_of_conduction_states_at_300_K_per_cm3": 4e+19, "distance_to_the_next_conduction_band_of_its_spin_eV": 0.09, "hole_mass_mₑ": 1.3, "hole_masses_by_direction_mₑ": {"at 13° from the normal to the ab plane": 1.0, "at 13° from a": 1.5, "along b": 1.8}, "hole_density_of_states_mass_mₑ": 1.4, "effective_density_of_valence_states_at_300_K_per_cm3": 4e+19, "distance_to_the_next_valence_band_of_its_spin_eV": 0.01}, "structure": {"cell": {"a": 12.549, "b": 3.599, "c": 6.189, "beta": 98.67}, "sites": [["Cu", "2a", 0, 0, 0], ["Cr", "2a", 0.2179, 0, 0.0656], ["Zr", "2a", 0.712, 0, 0.5578], ["S", "2a", 0.0973, 0, 0.7097], ["S", "2a", 0.3265, 0, 0.4224], ["S", "2a", 0.5959, 0, 0.1819], ["S", "2a", 0.8229, 0, 0.9479]], "relaxed_in": "r²SCAN", "starting_structure": "a calculated one from the Alexandria database"}, "ground_state": {"method": "r²SCAN", "program": "dft", "energy_above_hull_meV_per_atom": 52, "magnetic_order": "antiferromagnetic"}, "notes_on_the_results": {"notes": ["The gap of these bands, 0.81 eV, is well under HSE06's, 1.37, but HSE06 can overstate the gaps of such compounds, so either may be the nearer.", "The magnetic cell is twice as large as the crystal's primitive cell. That folds the bands, so the next band can be the same one, brought from another wavevector.", "The remaining notes are on the crystal's structure and ground state.", "The crystal lies 52 meV per atom above another structure of this formula, one from the Materials Project in space group Imma.", "Without a U, the gap in r²SCAN of a compound with moments on an open d shell can be several times too narrow."]}, "run_times": {"this_property": ["r²SCAN single point with band energies, 6 runs (14 atoms, 144 k-points, spin-polarised): from 28 s (bands at 64 k-points) to 1.8 min (bands at 320 k-points) on 16 vCPUs (AMD EPYC), summing to 6.7 min.", "BoltzTraP2, band interpolation and Boltzmann transport (14 atoms, 14 bands, 643 irreducible k-points): 46 s on 4 vCPUs (AMD EPYC).", "Together these used 1.8 vCPU-hours."]}}